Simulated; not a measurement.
{"formula": "Cs2CdSn3Se8", "space_group": "P2_12_12_1", "property": "point defect", "of": {"defect": "Cd vacancy"}, "method": {"name": "r²SCAN+rVV10 supercell at one k-point, searched from several starting structures in PBEsol, corrected for its size, and set against HSE06's band edges", "program": "VASP 6.6.1, with our DFT code for the band edges and the permittivity, and pydefect 0.10.1 for the correction"}, "notes": ["Charges from +2 to −2 were calculated, in a supercell of 112 atoms whose images lie 15.0 Å apart. There, at one mean-value k-point, away from Γ, VASP relaxed 41 defect structures with PBEsol, and then, with r²SCAN+rVV10, the best at each charge that the defect held. A relaxation stops, often at its first step in the second functional, once it is predicted to gain under 4 meV more in the first or 8 meV in the second, and that gain is counted. One that runs out of steps may have up to 50 meV left. The size correction (after Kumagai and Oba) uses a static permittivity taken as 7.8 to 11.7 by axis. In our DFT code's perturbation theory with r²SCAN a polar vibration is too near zero in frequency to fix the permittivity, and that vibration is taken as real and very soft.", "At a charge of 0 or above, the vacancy's holes can bond the anions around it in many ways. So further starting structures brought those anions together, or moved one towards the empty site. The most promising new structures, if any, were also relaxed in r²SCAN+rVV10, and count where it finds them clearly lower. A still lower one isn't ruled out.", "The remaining notes are on the crystal's structure and ground state.", "The gap in r²SCAN+rVV10 is typically 20 to 30% too narrow, by our tests."], "caution": "Some of these results are doubtful; see the notes after them.", "structure": {"cell": {"a": 7.962, "b": 12.67, "c": 18.559}, "sites": [["Cs", "4a", 0.2442, 0.1844, 0.1565], ["Cs", "4a", 0.249, 0.8787, 0.0499], ["Cd", "4a", 0.0169, 0.9978, 0.3461], ["Sn", "4a", 0.0077, 0.479, 0.6535], ["Sn", "4a", 0.2341, 0.4258, 0.9847], ["Sn", "4a", 0.2393, 0.4433, 0.3231], ["Se", "4a", 0.0088, 0.1163, 0.9499], ["Se", "4a", 0.0151, 0.107, 0.7376], ["Se", "4a", 0.0253, 0.8751, 0.2298], ["Se", "4a", 0.0337, 0.8682, 0.4587], ["Se", "4a", 0.2358, 0.6323, 0.1588], ["Se", "4a", 0.2352, 0.6239, 0.9542], ["Se", "4a", 0.2411, 0.8596, 0.8506], ["Se", "4a", 0.2411, 0.6418, 0.3546]], "relaxed_in": "r²SCAN+rVV10", "starting_structure": "a measured one from the Crystallography Open Database"}, "values": {"host_band_gap_eV": 2.02, "stable_charges": [2, 1, 0, -2], "further_charges_may_be_stable": true, "transition_levels": [{"charges": "+2/+1", "above_valence_band_eV": 0.41, "below_conduction_band_eV": 1.6}, {"charges": "+1/0", "above_valence_band_eV": 0.48, "below_conduction_band_eV": 1.54}, {"charges": "0/-2", "above_valence_band_eV": 1.57, "below_conduction_band_eV": 0.44}], "formation_energy_with_fermi_level_at_valence_band_top_eV": {"+2": 0.15, "+1": 0.56, "0": 1.04, "-1": 2.69, "-2": 4.19}, "formation_energy_with_fermi_level_in_mid_gap_eV": 1.04, "growth_for_these_energies": {"favours_the_defect": "most", "chemical_potentials_from_elements_at_0_K_eV": {"Cd": -1.56}, "in_equilibrium_with": ["solid SnSe₂ from the Materials Project", "solid CsSnSe₃ from the Materials Project"]}, "opposite_growth": {"chemical_potentials_from_elements_at_0_K_eV": {"Cd": -0.97}, "in_equilibrium_with": ["solid CdSe from the Materials Project", "solid SnSe from the Materials Project", "solid CsSnSe₂ from Alexandria"], "adds_to_formation_energy_eV": 0.59}, "unpaired_electrons": {"+2": 0, "+1": 1, "0": 0, "-2": 0}, "capture_of_a_carrier": {"charge_before": -2, "captures": "hole", "zero_phonon_line_eV": 1.49, "relaxation_energy_eV": 0.5, "mean_phonon_energy_meV": 10, "huang_rhys_factor": 48.0, "classical_barrier_to_nonradiative_capture_eV": 0.5, "emission_peak_if_radiative_eV": 1.0, "emission_width_at_300_K_eV": 0.38}}, "ground_state": {"method": "r²SCAN+rVV10", "program": "our DFT code", "energy_above_hull_meV_per_atom": 0, "magnetic_order": "none"}, "notes_on_the_results": {"notes": ["Aligned by the mean electrostatic potential, HSE06's valence-band top lies 0.27 eV below r²SCAN+rVV10's, and its conduction-band bottom 0.23 eV above r²SCAN+rVV10's, whose gap is 1.52 eV with the supercell's settings. These values leave out spin–orbit coupling, which narrows the ground state's gap by 0.08 eV. Unless it is said below, a deep level stays put while those edges move, so its depth changes by that edge's shift.", "The level (0/−2) takes more than one electron at once, but there the charge −1 lies 0.08 eV higher, so near that a negative U isn't shown.", "At a charge of −2, its 4 nearest Se (at first 2.65 Å away) move by up to 0.1 Å outwards and 0.5 Å inwards. At a charge of 0, one Se atom nearby moves 1.2 Å towards the site, and then has 1 Se at 2.40 Å and 1 Sn at 2.59 Å, while 2 other Se atoms move 0.9 to 1.0 Å. At a charge of +1, with one unpaired electron and 79% of the atoms' spin on two Se, one Se atom nearby moves 1.7 Å towards the site, and then has 1 Se at 2.39 Å and 1 Sn at 2.67 Å, while one other Se atom moves 0.9 Å towards the site. At a charge of +2, one Se atom nearby moves 2.1 Å, into the empty site, and then has 2 Se at 2.37 to 2.40 Å and 1 Sn at 2.89 Å.", "At a charge of −2 the defect can capture a hole from the valence-band top, which frees 1.49 eV. The atoms then move, by 14.3 amu^½ Å in mass-weighted distance, and give 0.50 eV to phonons, so the emission peaks at 1.00 eV. Of that relaxation, 0.09 eV is the correction for the cell's size, mostly for the ions' polarisation beyond it. The motion and its forces are only those within the cell. By the forces that set off that motion, the phonons' mean energy is 10 meV, and so the Huang–Rhys factor is 48. That makes the band 0.17 eV wide at half its height in the cold, and 0.38 eV at 300 K. The two states' parabolas cross 0.50 eV up, which is the classical barrier to capture without light. Any error in HSE06's gap passes into these energies. This capture is at the level (−1/−2), 1.49 eV above the valence-band top and 0.52 eV below the conduction-band bottom. That isn't among the levels above, since the state at a charge of −1 misses being stable by 0.08 eV where it comes nearest. In that state, with one unpaired electron and 88% of the atoms' spin on two Se, one Sn atom nearby moves 1.0 Å towards the site, and then has 5 Se at 2.51 to 2.93 Å. Stiff modes rule the phonons' mean energy, so the Huang–Rhys factor is a lower bound. In our tests in GaN, this method's emission peaks were 0.15 to 0.9 eV too low.", "With the Fermi level at the valence-band top, Sn on Cd's site and a distant vacancy of Sn together cost 1.9 eV less, so there this vacancy may turn into such a pair.", "The charge +1 is stable by only 0.03 eV, which is within this method's error, so it may not be stable at all. At a charge of +2 it has in effect become Se on Cd's site beside a vacancy of Se. No barrier to that change was calculated, so a plain vacancy may persist, with other levels. Only the nearest neighbours are listed, so longer bonds may be left out."], "on_the_method": {"known_error": "This sort of defect wasn't checked systematically, but donors' levels deeper than 0.1 eV were 0.4 eV from measured ones on average, and anion vacancies' 0.6 eV; formation energies were 0.5 eV off for Schottky and Frenkel pairs, nearly all in halides, and a like calculation of neutral oxygen vacancies was 0.8 eV off."}}, "run_times": {"this_property": ["Our DFT code, r²SCAN single point, 2 runs (56 atoms): 22 s (6 k-points) and 2.6 min (24 k-points) on 16 vCPUs.", "Our DFT code, r²SCAN single point with band energies, 3 runs (56 atoms, 6 k-points): from 2.4 min (bands at 27 k-points) to 6.4 min (bands at 14 k-points) on 16 vCPUs (Intel Xeon), summing to 13 min.", "Our DFT code, HSE06 single point with band energies (56 atoms, 4 k-points, bands at 1 k-point): 24 min on 32 vCPUs (Intel Xeon).", "Our DFT code, r²SCAN single point with band energies (56 atoms, 18 k-points, bands at 4 k-points): 55 s on 16 vCPUs (AMD EPYC).", "Our DFT code, r²SCAN DFPT Γ-point phonons, permittivity and Born charges with their ground state (56 atoms, 12 k-points, 24-point k-mesh for the density and further k-points of its own for the field's response): 31 min on 16 vCPUs (AMD EPYC).", "pydefect, finite-size charge corrections, 34 runs: 2 to 4 s each on 4 vCPUs, summing to 83 s.", "Its runs, timed or not, include those on the perfect crystal, and any on an element, but not those behind its hull of competing phases."]}}